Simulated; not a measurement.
{"formula": "Mg3Ni4In2", "space_group": "P-3m1", "property": "Bader charges", "method": {"name": "r²SCAN, with Bader's analysis of the density", "program": "our DFT code", "known_error": "In our tests on over 100 crystals, our DFT code's and VASP's mean charges of an element differed by 0.01 e in the median, and by about 0.3 e at most, in perchlorates, where our DFT code's match a calculation with all the electrons."}, "notes": ["Sites are numbered by element in the order of the structure's list, and are given only where an element's atoms differ by 0.05 e or more.", "A Bader charge is not an oxidation state: in a salt it's usually smaller, and in an alloy it also counts how the atoms share the space.", "Our own script averages the atoms' charges, and gives any maximum of the density on a bond between two like atoms of a non-metal or metalloid to those atoms.", "Electrons between the atoms, as in an electride, count as an atom's unless the density has a maximum there."], "values": {"mean_charges_e": {"Mg": 1.56, "Ni": -1.03, "In": -0.27}, "charges_of_unlike_sites_e": {"Ni1": -1.24, "Ni2": -0.83}, "mean_basin_volumes_Å3": {"Mg": 5.7, "Ni": 18.8, "In": 20.8}}, "structure": {"cell": {"a": 4.349, "c": 8.178}, "sites": [["Mg", "1a", 0, 0, 0], ["Mg", "2d", "1/3", "2/3", 0.4222], ["Ni", "2c", 0, 0, 0.3394], ["Ni", "2d", "1/3", "2/3", 0.1055], ["In", "2d", "1/3", "2/3", 0.7868]], "relaxed_in": "r²SCAN", "starting_structure": "a calculated one from the Alexandria database"}, "ground_state": {"method": "r²SCAN", "program": "our DFT code", "energy_above_hull_meV_per_atom": 52, "magnetic_order": "none"}, "run_times": {"this_property": ["Our DFT code, r²SCAN single point with Bader charges (9 atoms, 882 k-points): 34 s on 4 vCPUs (AMD EPYC)."]}}